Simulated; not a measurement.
{"formula": "Cu3Co3Se8", "space_group": "R-3m", "property": "electric field gradients and quadrupole couplings", "method": {"name": "r²SCAN", "program": "dft", "known_error": "In our tests on 74 crystals, 83 quadrupole couplings of various elements lay typically 10% from the measured ones, and within 25% four times in five, though small ones can be far off."}, "notes": ["The gradients are for atoms at rest. Vzz is the tensor's principal value of largest size. A coupling is the size of eQVzz/h, for the isotope's tabulated quadrupole moment Q (Stone, IAEA, INDC(NDS)-0833, 2021). A site's number counts its element's sites in the structure's order."], "caution": "Some of these results are doubtful; see the notes after them.", "values": {"sites": {"Cu1": {"Vzz_1e21_V_per_m2": -1.41, "asymmetry": 0.0, "Vzz_axis": "along c", "isotope": "63Cu", "quadrupole_coupling_size_MHz": 7.53, "highest_NQR_line_MHz": 3.76}, "Cu2": {"Vzz_1e21_V_per_m2": -1.45, "asymmetry": 0.0, "Vzz_axis": "along c (towards a neighbouring Se)", "isotope": "63Cu", "quadrupole_coupling_size_MHz": 7.7, "highest_NQR_line_MHz": 3.85}, "Co": {"Vzz_1e21_V_per_m2": -2.14, "asymmetry": 0.28, "isotope": "59Co", "quadrupole_coupling_size_MHz": 21.7, "highest_NQR_line_MHz": 4.62}, "Se1": {"Vzz_1e21_V_per_m2": null}, "Se2": {"Vzz_1e21_V_per_m2": 6.93, "asymmetry": 0.28}}}, "structure": {"cell": {"a": 7.034, "c": 17.681}, "sites": [["Cu", "3a", 0, 0, 0], ["Cu", "6c", 0, 0, 0.3734], ["Co", "9d", 0.5, 0, 0.5], ["Se", "6c", 0, 0, 0.238], ["Se", "18h", 0.1536, 0.8464, 0.091]], "relaxed_in": "r²SCAN", "starting_structure": "a calculated one from the Alexandria database"}, "ground_state": {"method": "r²SCAN", "program": "dft", "energy_above_hull_meV_per_atom": 23, "magnetic_order": "none"}, "notes_on_the_results": {"notes": ["In 10²¹ V/m², Vzz comes out as −0.03 (asymmetry 0.00) at Se1. That isn't given as a value, since it changes much with the k-points.", "By Löwdin's projections, Cu1's d orbitals hold 9.54 electrons, and dxy + dx²−y² − (dxz + dyz)/2 − dz² is +0.01, with z along the axis of Vzz; Cu2's d orbitals hold 9.70 electrons, and dxy + dx²−y² − (dxz + dyz)/2 − dz² is +0.01, with z along the axis of Vzz. These counts move charge from anions to cations, so they compare only between sites with like neighbours, and to about 0.03 electron. A positive imbalance makes Vzz more positive, but uneven p orbitals, which aren't counted, often outweigh it.", "At Co and Se2, a coarser mesh of k-points may change the gradient by up to a quarter, or by 0.04 × 10²¹ V/m² where it is small."]}, "run_times": {"this_property": ["r²SCAN single point with electric field gradients (14 atoms, 9×9×9 k-mesh): 15 s on 16 vCPUs (AMD EPYC).", "r²SCAN single point with electric field gradients (14 atoms, 7×7×7 k-mesh): 35 s on 4 vCPUs (AMD EPYC).", "r²SCAN single point (14 atoms, 7×7×7 k-mesh): 45 s on 4 vCPUs (AMD EPYC).", "Together these used 9.3 vCPU-minutes."]}}